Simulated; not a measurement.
{"formula": "HgGa2Br8", "space_group": "C2/c", "property": "Bader charges", "method": {"name": "r²SCAN+rVV10, with Bader's analysis of the density", "program": "our DFT code", "known_error": "In our tests on over 100 crystals, our DFT code's and VASP's mean charges of an element differed by 0.01 e in the median, and by about 0.3 e at most, in perchlorates, where our DFT code's match a calculation with all the electrons."}, "notes": ["Sites are numbered by element in the order of the structure's list, and are given only where an element's atoms differ by 0.05 e or more.", "A Bader charge is not an oxidation state: in a salt it's usually smaller, and in an alloy it also counts how the atoms share the space.", "Our own script averages the atoms' charges, and gives any maximum of the density on a bond between two like atoms of a non-metal or metalloid to those atoms.", "The values leave out spin–orbit coupling.", "The remaining notes are on the crystal's structure and ground state.", "The gap of a halide in r²SCAN+rVV10 is typically 25 to 35% too narrow, by our tests."], "caution": "The crystal's structure or ground state is in some doubt; see the notes after the results.", "values": {"mean_charges_e": {"Hg": 0.78, "Ga": 1.4, "Br": -0.45}, "charges_of_unlike_sites_e": {"Br1": -0.45, "Br2": -0.44, "Br3": -0.41, "Br4": -0.49}, "mean_basin_volumes_Å3": {"Hg": 21.4, "Ga": 12.7, "Br": 37.0}}, "structure": {"cell": {"a": 18.341, "b": 8.1, "c": 12.582, "beta": 132.72}, "sites": [["Hg", "4e", 0, -0.0192, 0.25], ["Ga", "8f", 0.0886, 0.2656, 0.5334], ["Br", "8f", 0.076, 0.243, 0.1888], ["Br", "8f", 0.0971, 0.2726, 0.7296], ["Br", "8f", 0.1625, 0.0174, 0.5401], ["Br", "8f", 0.1707, 0.4915, 0.5501]], "relaxed_in": "r²SCAN+rVV10", "starting_structure": "a calculated one from the Alexandria database"}, "ground_state": {"method": "r²SCAN+rVV10", "program": "our DFT code", "energy_above_hull_meV_per_atom": 0, "magnetic_order": "none"}, "notes_on_the_results": {"notes": ["The remaining notes are on the crystal's structure and ground state.", "The crystal's relaxation moved far from the starting structure."]}, "run_times": {"this_property": ["Our DFT code, r²SCAN+rVV10 single point with Bader charges (22 atoms, 60 k-points): 31 s on 16 vCPUs (Intel Xeon)."]}}